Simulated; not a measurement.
{"formula": "ScAl3", "space_group": "P6_3/mmc", "property": "electric field gradients and quadrupole couplings", "method": {"name": "r²SCAN", "program": "dft", "known_error": "In our tests on 74 crystals, 83 quadrupole couplings of various elements lay typically 10% from the measured ones, and within 25% four times in five, though small ones can be far off."}, "notes": ["The gradients are for atoms at rest. Vzz is the tensor's principal value of largest size. A coupling is the size of eQVzz/h, for the isotope's tabulated quadrupole moment Q (Stone, IAEA, INDC(NDS)-0833, 2021). A site's number counts its element's sites in the structure's order."], "caution": "Some of these results are doubtful; see the notes after them.", "structure": {"cell": {"a": 5.834, "c": 9.281}, "sites": [["Sc", "2a", 0, 0, 0], ["Sc", "2c", "1/3", "2/3", 0.25], ["Al", "6g", 0.5, 0, 0], ["Al", "6h", 0.8242, 0.6484, 0.25]], "relaxed_in": "r²SCAN", "starting_structure": "a calculated one from the Alexandria database"}, "values": {"sites": {"Sc1": {"Vzz_1e21_V_per_m2": 1.45, "asymmetry": 0.0, "isotope": "45Sc", "quadrupole_coupling_size_MHz": 7.7, "highest_NQR_line_MHz": 1.65}, "Sc2": {"Vzz_1e21_V_per_m2": -0.35, "asymmetry": 0.0, "isotope": "45Sc", "quadrupole_coupling_size_MHz": 1.86, "highest_NQR_line_MHz": 0.399}, "Al1": {"Vzz_1e21_V_per_m2": 1.74, "asymmetry": 0.12, "Vzz_axis": "at 44° to its shortest bond (to Al)", "isotope": "27Al", "quadrupole_coupling_size_MHz": 6.16, "highest_NQR_line_MHz": 1.84}, "Al2": {"Vzz_1e21_V_per_m2": -0.85, "asymmetry": 0.35, "Vzz_axis": "at right angles to c (towards a neighbouring Sc)", "isotope": "27Al", "quadrupole_coupling_size_MHz": 3.0, "highest_NQR_line_MHz": 0.88}}}, "ground_state": {"method": "r²SCAN", "program": "dft", "energy_above_hull_meV_per_atom": 14, "magnetic_order": "none"}, "notes_on_the_results": {"notes": ["By Löwdin's projections, Al1's p orbital along the axis of Vzz holds 0.65 electrons, and the two across it 0.79 each on average; Al2's p orbital along the axis of Vzz holds 0.80 electrons, and the two across it 0.73 each on average. These counts move charge from anions to cations, so they compare only between sites with like neighbours, and to about 0.03 electron. In our tests an imbalance of under 0.2 electron followed the gradient poorly.", "At Sc1 and Sc2, a coarser mesh of k-points may change the gradient by up to a quarter, or by 0.04 × 10²¹ V/m² where it is small.", "The remaining notes are on the crystal's structure and ground state.", "The crystal lies 14 meV per atom above another structure of this formula, one from the Materials Project in space group Pm-3m."]}, "run_times": {"this_property": ["r²SCAN single point with electric field gradients (16 atoms, 847 k-points): 5 s on 16 vCPUs (AMD EPYC).", "r²SCAN single point with electric field gradients (16 atoms, 486 k-points): 12 s on 4 vCPUs (AMD EPYC).", "r²SCAN single point (16 atoms, 486 k-points): 13 s on 4 vCPUs (AMD EPYC).", "Together these used 3.0 vCPU-minutes."]}}